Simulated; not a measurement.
{"formula": "Ca2CuRuO6", "space_group": "C2", "property": "electric field gradients and quadrupole couplings", "method": {"name": "r²SCAN+U (U = 3 eV on Cu)", "program": "dft", "known_error": "In our tests on 74 crystals, none a known magnet or with a U, 83 quadrupole couplings lay typically 10% from the measured ones, but small ones can be far off, and in four salts with nearly degenerate d orbitals Fe's Mössbauer splittings were mostly 1.6 to 3 times too large."}, "notes": ["The gradients are for atoms at rest. Vzz is the tensor's principal value of largest size. A coupling is the size of eQVzz/h, for the isotope's tabulated quadrupole moment Q (Stone, IAEA, INDC(NDS)-0833, 2021). A site's number counts its element's sites in the structure's order.", "The gradients are those of the magnetic state, whose order, uneven filling of the orbitals or slight distortion can give a site a gradient or an asymmetry that the structure's symmetry forbids. Where it makes a site's atoms differ, the largest is given. An NQR line leaves out the hyperfine field of that order, which would split it.", "The remaining notes are on the crystal's structure and ground state.", "The crystal's structure is within 0.1 Å of space group C2/m.", "r²SCAN+U can choose the wrong magnetic order, or give one to a crystal that really has none."], "caution": "Some of these results are doubtful; see the notes after them.", "values": {"sites": {"Ca": {"Vzz_1e21_V_per_m2": -2.79, "asymmetry": 0.47, "isotope": "43Ca", "quadrupole_coupling_size_MHz": 2.75, "highest_NQR_line_MHz": 0.577}, "Cu": {"Vzz_1e21_V_per_m2": 6.07, "asymmetry": 0.04, "Vzz_axis": "towards a neighbouring O", "isotope": "63Cu", "quadrupole_coupling_size_MHz": 32.3, "highest_NQR_line_MHz": 16.2}, "Ru": {"Vzz_1e21_V_per_m2": 2.81, "asymmetry": 0.07, "isotope": "101Ru", "quadrupole_coupling_size_MHz": 31.3, "highest_NQR_line_MHz": 9.37}, "O1": {"Vzz_1e21_V_per_m2": 8.91, "asymmetry": 0.4, "isotope": "17O", "quadrupole_coupling_size_MHz": 5.52, "highest_NQR_line_MHz": 1.61}, "O2": {"Vzz_1e21_V_per_m2": 9.09, "asymmetry": 0.33, "isotope": "17O", "quadrupole_coupling_size_MHz": 5.63, "highest_NQR_line_MHz": 1.65}, "O3": {"Vzz_1e21_V_per_m2": 8.62, "asymmetry": 0.18, "isotope": "17O", "quadrupole_coupling_size_MHz": 5.33, "highest_NQR_line_MHz": 1.59}}}, "structure": {"cell": {"a": 9.292, "b": 5.403, "c": 5.479, "beta": 125.62}, "sites": [["Ca", "4c", 0.2502, 0, 0.2639], ["Cu", "2a", 0, 0.4973, 0], ["Ru", "2b", 0, 0.9966, 0.5], ["O", "4c", 0.0549, 0.2445, 0.3131], ["O", "4c", 0.0558, 0.7503, 0.3104], ["O", "4c", 0.2453, 0.9896, 0.8424]], "relaxed_in": "r²SCAN+U (U = 3 eV on Cu)", "starting_structure": "a calculated one from the Alexandria database"}, "ground_state": {"method": "r²SCAN+U", "program": "dft", "energy_above_hull_meV_per_atom": 56, "magnetic_order": "ferrimagnetic"}, "notes_on_the_results": {"notes": ["By Löwdin's projections, Cu's d orbitals hold 9.11 electrons, and dxy + dx²−y² − (dxz + dyz)/2 − dz² is +0.15, with z along the axis of Vzz. These counts move charge from anions to cations, so they compare only between sites with like neighbours, and to about 0.03 electron. A positive imbalance makes Vzz more positive, but uneven p orbitals, which aren't counted, often outweigh it.", "At Ca, Ru, O1, O2 and O3, a coarser mesh of k-points may change the gradient by up to a quarter, or by 0.04 × 10²¹ V/m² where it is small.", "The remaining notes are on the crystal's structure and ground state.", "The electrons with a U may settle in several states, and this is the lowest that a search found in this cell.", "The crystal comes out as a metal with its U, which suits insulators: a U favours moments, and an order of charges or orbitals that would open a gap can be missed.", "The ground state leaves out spin–orbit coupling, which is strong on Ru, and can change or remove the moments, and with them the order and any gap."]}, "run_times": {"this_property": ["r²SCAN+U single point with electric field gradients, 2 runs (10 atoms, spin-polarised): 2.8 min (12×12×12 k-mesh) and 3.9 min (15×15×15 k-mesh) on 16 vCPUs (Intel Xeon).", "r²SCAN+U single point (10 atoms, 810 k-points, spin-polarised): 54 s on 16 vCPUs (AMD EPYC).", "Together these used 2.0 vCPU-hours."]}}